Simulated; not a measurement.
{"material": "amorphous Ti₇₁Al₂₀Nb₉ oxide", "nominal_atomic_percent": {"Al": 6.79, "Nb": 3.06, "O": 66.04, "Ti": 24.11}, "how_its_cells_were_made": "The learned potential PET-MAD-S 1.6 cooled 6 melts of about 101 atoms (starting temperature 2800 to 3300 K) at 62 to 72 K/ps, with its pressure corrected to DFT's, to 45% of their starting temperature, and then to 300 K in a few ps. VASP, in r²SCAN+rVV10 without spin, then relaxed each glass's atoms and volume at 0 K. Springs kept the hot anions from pairing. So fast a quench leaves more disorder than a real glass has, and the composition may really crystallise or unmix.", "cell": "Number 6 of 6. One cell's values scatter about the glass's.", "atoms_in_the_cell": {"Al": 7, "Nb": 3, "O": 68, "Ti": 25}, "structure": {"method": "A learned potential's quench, last relaxed in r²SCAN+rVV10 by our DFT code.", "cubic_cell_side_angstrom": 10.524, "positions_angstrom": {"Al": [[5.86, 2.15, 0.9], [0.7, 5.05, 9.65], [0.3, 0.87, 5.39], [7.5, 1.68, 3.41], [0.36, 8.39, 1.69], [8.53, 9.62, 3.58], [9.97, 0.88, 1.33]], "Nb": [[5.82, 10.19, 5.62], [2.16, 0.7, 0.86], [2.82, 7.31, 3.08]], "O": [[0.74, 10.12, 1.75], [2.32, 5.74, 5.32], [6.19, 8.96, 0.85], [0.96, 3.51, 8.81], [5.84, 6.16, 8.87], [4.27, 9.9, 6.95], [8.19, 2.58, 5.01], [2.15, 0.51, 5.17], [0.4, 2.49, 4.61], [1.41, 4.55, 0.75], [10.15, 6.1, 8.66], [8.2, 7.03, 7.57], [2.16, 8.39, 5.65], [9.16, 8.52, 2.09], [6.11, 6.33, 1.14], [7.88, 6.2, 2.86], [8.68, 0.62, 2.53], [0.18, 8.13, 10.31], [6.64, 0.64, 7.25], [4.66, 10.03, 4.13], [0.1, 0.64, 10.14], [8.51, 1.66, 8.82], [7.42, 3.34, 2.71], [8.54, 5.4, 5.31], [8.65, 3.97, 7.86], [4.83, 1.61, 5.32], [5.58, 0.87, 10.21], [6.49, 8.5, 5.92], [6.39, 3.23, 7.03], [6.8, 3.36, 10.47], [4.19, 7.36, 4.37], [9.59, 4.65, 0.0], [0.17, 4.44, 6.04], [10.11, 4.46, 3.03], [9.74, 1.47, 6.74], [2.69, 9.79, 10.32], [0.95, 7.91, 3.46], [4.21, 1.57, 8.1], [3.13, 5.51, 2.64], [3.92, 8.54, 2.17], [5.77, 5.39, 3.88], [7.95, 7.48, 10.34], [1.86, 7.44, 1.25], [6.83, 8.72, 3.14], [3.47, 0.64, 2.21], [6.1, 1.05, 2.32], [3.9, 4.95, 0.07], [8.81, 8.06, 4.71], [3.93, 6.58, 7.12], [2.79, 2.85, 3.69], [4.08, 4.08, 5.49], [5.95, 8.77, 8.69], [0.84, 2.06, 1.74], [3.94, 7.45, 10.01], [2.06, 8.5, 8.11], [9.13, 9.46, 8.5], [0.41, 9.86, 6.57], [6.21, 6.1, 6.09], [1.65, 0.77, 8.1], [0.16, 7.04, 6.38], [10.09, 10.14, 4.35], [9.14, 2.4, 0.77], [7.33, 0.23, 4.59], [4.94, 3.43, 1.8], [2.05, 6.13, 8.96], [2.32, 2.76, 6.58], [2.82, 2.27, 10.48], [3.75, 3.98, 8.19]], "Ti": [[3.2, 4.13, 1.39], [2.16, 8.01, 9.97], [5.4, 0.18, 8.58], [5.33, 9.75, 2.32], [9.5, 5.48, 7.04], [4.7, 2.86, 6.78], [9.57, 3.76, 4.63], [7.55, 7.66, 1.72], [2.38, 2.49, 8.53], [2.03, 6.98, 6.78], [4.49, 5.85, 5.34], [8.02, 2.29, 7.06], [7.48, 6.69, 4.63], [5.72, 7.53, 10.24], [10.42, 3.67, 1.45], [3.46, 1.22, 4.1], [8.43, 3.29, 9.82], [0.14, 8.51, 5.17], [6.44, 7.33, 7.48], [2.02, 3.78, 5.21], [6.36, 4.76, 2.34], [9.26, 7.78, 9.17], [10.1, 0.45, 8.4], [3.95, 5.63, 8.86], [2.36, 9.94, 6.94]]}}, "density": {"method": "The volume that VASP's r²SCAN+rVV10 gave after the learned potential's quench.", "known_error": "It was 4% from the measured density (root mean square) in 45 oxide glasses and dense films.", "g_per_cm3": 3.92}, "thermal_conductivity": {"method": "Calculated by the harmonic theory of Allen and Feldman, in r²SCAN+rVV10 without spin, by our plane-wave PAW DFT code. That relaxed the cell's atoms again at its volume, to 0.003 eV/Å, and found its force constants by perturbation theory, at 500 eV and Γ. They were interpolated to 4×4×4 wavevectors, with the long-ranged forces of the Born charges. A mode's diffusivity sums its couplings to the others by the heat flux, and we gave that sum's delta function a Gaussian's standard deviation of 1.2 meV, which is four spacings of the lower half of the modes. The modes have Bose–Einstein statistics, and the structure is frozen at every temperature. Anharmonicity, the long free paths of sound waves, any electrons' heat and a film's interfaces are left out.", "known_error": "It usually reads low, and it failed its check on films. For about 55 bulk oxide glasses at room temperature, it gave a median 0.8 of the measured value, and 0.65 to 1.1 for eight in ten. About a quarter of those were measured as diffusivities, which we multiplied by our own heat capacities. For 19 oxide and nitride films the median was 0.8 too, but that range was 0.5 to 1.6, and it predicted the changes between one laboratory's films no better than assuming none. In–Zn and In–Ga–Zn oxides read 0.45 to 0.75, and no oxide of Hf or Zr could be checked. Other temperatures are nearly unchecked, and the cold values can be much lower still, as Si₃N₄'s was at 100 K.", "cautions": ["Some of these results are doubtful; see the notes after them."], "at_300_k_w_per_m_k": 1.24, "along_x_y_and_z_at_300_k_w_per_m_k": [1.21, 1.18, 1.34], "by_temperature_w_per_m_k": {"100 K": 0.542, "150 K": 0.805, "200 K": 1.0, "250 K": 1.14, "300 K": 1.24, "400 K": 1.37, "500 K": 1.44, "600 K": 1.49}, "notes_on_the_results": {"cautions": ["In this cell, some interpolated modes away from Γ are imaginary, and are left out.", "In this cell, halving or doubling the Gaussian changes the value at 300 K by 10%.", "In this cell, halving or doubling the Gaussian changes the value at 100 K by 23%."]}}, "dielectric_response": {"method": "Perturbation theory in r²SCAN+rVV10 by our DFT code, on a shifted 2×2×2 mesh, with the ions' part from the harmonic modes at Γ. One soft mode can dominate that part in a cell.", "known_error": "These weren't themselves checked against measurements. In 356 oxide cells both constants were a median 2% above those of a method in VASP, whose static constant erred by about 25% against measured oxides. That one was 1.6 to 1.8 times too high for five of nine films with much La or Zr, and only 0.4 to 0.6 of the four highest measured constants, those of Nb₂O₅, SrTa₂O₆, LaLuO₃ and a bismuth borate.", "electronic_dielectric_constant": 5.12, "static_dielectric_constant": 29.2, "mean_born_charges_e": {"Al": 3.33, "Nb": 6.43, "O": -2.55, "Ti": 5.22}}, "run_times": ["r²SCAN+rVV10 relaxation, perturbation theory with a field and Allen–Feldman sums in our DFT code (103 atoms): 578 s on 16 vCPUs (AMD EPYC)."]}